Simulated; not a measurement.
{"formula": "CoNb2O6", "space_group": "Pbcn", "property": "the electronic and static permittivities, Born charges and optical vibrations at Γ", "method": {"name": "the dielectric response, starting from the crystal as relaxed in r²SCAN", "program": "our DFT code", "run_in": "r²SCAN, with HSE06's ε∞", "as_run": ["Our DFT code calculated the vibrations at Γ and the Born charges in r²SCAN, from the forces and the Berry phases with atoms moved, for the relaxed crystal, in its magnetic order. Perturbation theory here doesn't take that functional with spin, so the electronic permittivity is HSE06's, on the same structure. In our tests HSE06's electronic permittivity was 5% below the measured one in MnO, and 7 to 25% below PBEsol+U's in four oxides."], "by_quantity": ["birefringence: HSE06, on the structure from r²SCAN, of the electrons alone, at long wavelengths; in size", "electronic permittivity: HSE06, on the structure from r²SCAN", "refractive index: HSE06, on the structure from r²SCAN, of the electrons alone, at long wavelengths"], "in_general": "Perturbation theory gives the electronic permittivity and, except in most magnets, the Born charges. Where it can't take the ground state's functional, another stands in. Harmonic vibrations give the ions' part. Against measurements, r²SCAN's electronic permittivity was typically 5% off (HSE06's 2%), at worst 31% high or 66% low, and the top frequency 3%. Across 120 crystals, r²SCAN's static permittivity was typically 4% off below 20, and 21% above. Our DFT code gives the electrons' response and force constants. A repeat uses VASP. Our own scripts take slopes where runs give only forces or Berry phases, impose symmetry and sum rules, find the modes, and apply Gonze and Lee's formulas."}, "notes": ["Our DFT code calculated the vibrations at Γ and the Born charges in r²SCAN, from the forces and the Berry phases with atoms moved, for the relaxed crystal, in its magnetic order. Perturbation theory here doesn't take that functional with spin, so the electronic permittivity is HSE06's, on the same structure. In our tests HSE06's electronic permittivity was 5% below the measured one in MnO, and 7 to 25% below PBEsol+U's in four oxides."], "values": {"electronic_permittivity": "5.02 (in HSE06, on the structure from r²SCAN)", "static_permittivity": 24.5, "refractive_index": "2.24 (in HSE06, on the structure from r²SCAN)", "birefringence": "0.121 (in HSE06, on the structure from r²SCAN)", "lowest_optical_vibration_at_Γ_in_cm⁻¹": "74 (in r²SCAN)", "highest_vibration_at_Γ_without_the_longitudinal_shift_in_cm⁻¹": "852 (in r²SCAN)", "highest_vibration_at_Γ_with_the_longitudinal_shift_in_cm⁻¹": 866}, "structure": {"cell": {"a": 14.108, "b": 5.724, "c": 5.032}, "sites": [["Co", "4c", 0, 0.1561, 0.25], ["Nb", "8d", 0.1594, 0.3183, 0.7455], ["O", "8d", 0.0782, 0.1184, 0.9085], ["O", "8d", 0.0949, 0.3932, 0.4211], ["O", "8d", 0.2445, 0.3766, 0.0747]], "relaxed_in": "r²SCAN", "starting_structure": "a measured one from the Crystallography Open Database"}, "notes_on_the_results": {"notes": ["Electronic permittivity ε∞, with the ions held: 4.95 along a, 4.78 along b and 5.33 along c, with a mean of 5.02. Well below the gap and above the vibrations, the mean gives a refractive index of 2.240, and the birefringence is 0.121.", "Born charges in e, as means over directions: Co +2.58 (principal values +2.31, +2.33 and +3.10), Nb +6.38 (principal values +5.47, +6.26 and +7.40), O1 −2.24 (principal values −4.19, −1.42 and −1.12), O2 −2.60 (principal values −4.23, −2.46 and −1.10), O3 −2.82 (principal values −4.91, −2.53 and −1.03).", "Static permittivity, with the ions free and the cell held: 18.6 along a, 20.9 along b and 34.0 along c, with a mean of 24.5. Of the 19.5 that the ions add to the mean, 3.58 comes from the vibration at 221 cm⁻¹ (kinetic energy 74% O and 25% Nb), 2.64 from that at 235 cm⁻¹ (49% O, 36% Nb and 15% Co) and 2.42 from that at 250 cm⁻¹ (52% O and 41% Nb). The lowest vibration that adds 0.1 or more is at 126 cm⁻¹ (79% Nb and 16% Co), and adds 0.79. The polar vibrations' mean frequency, weighted by what each adds and taken over inverse squares, is 230 cm⁻¹.", "Optical vibrations at Γ, without the longitudinal shift, run from 74 to 852 cm⁻¹, and number 105. The lowest one's kinetic energy is 77% Nb and 23% O, and the highest one's 86% O and 14% Nb. With the field that a long polar wave brings, the highest frequency in any direction is 866 cm⁻¹.", "For comparison, the crystal was relaxed again and calculated wholly in PBEsol, with a U of 3.32 eV on Co. Its volume there is 0.3% smaller. That gives a mean electronic permittivity of 6.04 and a static one of 25.5, with the lowest vibration at 73 cm⁻¹."]}, "run_times": {"this_calculation": ["Our DFT code, r²SCAN finite-difference Γ-point phonons with their ground state (36 atoms, 60 k-points, spin-polarised): 2.0 h on 16 vCPUs (Intel Xeon).", "Our DFT code, r²SCAN single point with Berry-phase polarisation, 28 runs (36 atoms, 168 k-points, spin-polarised): 5.3 to 55 min each on 16 vCPUs, summing to 10 h.", "Our DFT code, HSE06 single point (36 atoms, 24 k-points, spin-polarised): 90 s on 16 vCPUs (AMD EPYC).", "Our DFT code, HSE06 DFPT permittivity and Born charges with their ground state (36 atoms, 24 k-points, spin-polarised): 2.0 h on 32 vCPUs (Intel Xeon).", "Our DFT code, PBEsol+U single point, 2 runs (36 atoms, 24 k-points, spin-polarised): 22 to 35 s each on 4 vCPUs (AMD EPYC).", "Our DFT code, PBEsol+U single point (36 atoms, 100 k-points, spin-polarised): 21 s on 16 vCPUs (AMD EPYC).", "Our DFT code, PBEsol+U search for the lowest filling of the orbitals (36 atoms, 9 k-points, spin-polarised, light settings): 3.5 min on 4 vCPUs (AMD EPYC).", "Our DFT code, PBEsol+U relaxation (36 atoms, 24 k-points, spin-polarised, 5 steps): 31 s on 16 vCPUs (Intel Xeon).", "Our DFT code, PBEsol+U single point with band energies, 3 runs (36 atoms, 100 k-points, spin-polarised): from 23 s (bands at 7 k-points) to 75 s (bands at 19 k-points) on 16 vCPUs, summing to 2.1 min.", "Our DFT code, PBEsol+U DFPT Γ-point phonons, permittivity and Born charges with their ground state (36 atoms, 40 k-points, 160-point k-mesh for the field's response in a reduced basis, spin-polarised): 94 min on 16 vCPUs (Intel Xeon).", "Together these used 285 vCPU-hours."]}}